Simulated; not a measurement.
{"series": "elimination from an adsorbed fragment, as the site's atoms change (reaction: SiH₃* + H* → SiH₂* + H₂(g); crystal: Si; face: (110); cover of the other sites: H; site: two bonded surface atoms)", "what_changes": "the site's atoms", "about": "These values are gathered from the members' own records, and the series may have further members that aren't given here. A pair of members is compared in the methods that have both. The methods disagree on it if two put it in opposite orders, each by more than any stated margin, and it's otherwise too close to tell if one is within that margin. Signs are counted likewise. A percentage is null where the mean size is within the margin. Agreement between methods doesn't show that they're right.", "quantities": [{"quantity": "the barrier from the lowest earlier minimum on the surface to the saddle, in eV", "methods_and_checks": ["Plane-wave PAW DFT on slabs in the DFT code, with no zero-point terms. A learned potential proposed the structures, r²SCAN+rVV10 converged them, and any other method is a single point on those. This sort of step hasn't been checked against measurements. Where 17 of our saddles' energies from the gas were set against experiments, mostly for small molecules on silicon and metals, r²SCAN+rVV10 was off by 0.38 eV on average (70% of their mean size), and too low in 16. On the same structures the error was 0.30 eV (55%) in rev-vdW-DF2, 0.28 eV (51%) in RPBE. RPBE has no dispersion term, so can put a state that dispersion binds, as it does a large adsorbed molecule, far too high. The methods' agreement is therefore also counted without it. A value “on a cluster” is a hybrid's on the slab, corrected to the named method on a cluster that is cut from it, and so isn't independent of that hybrid's."], "members": [{"member": "at two bonded surface atoms (Ge–SiH₃ and Ge–H)", "note": "Its own record lists a doubt.", "r²SCAN+rVV10": 2.28, "CCSD(T) on a cluster": 2.58, "HSE06-D3(BJ)": 2.26, "rev-vdW-DF2": 1.98, "RPBE": 2.08, "ωB97M-V on a cluster": 2.61}, {"member": "at two bonded surface atoms (Si–SiH₃ and Si–H)", "note": "Its own record lists a doubt.", "r²SCAN+rVV10": 2.65, "HSE06-D3(BJ)": 2.63, "rev-vdW-DF2": 2.39, "RPBE": 2.47, "ωB97M-V on a cluster": 3.04}], "agreement": {"margin": 0.03, "all methods but CCSD(T) on a cluster and RPBE and ωB97M-V on a cluster": {"on_each_member's_sign": {"agree": 2, "disagree": 0}, "on_each_pair's_order": {"agree": 1, "disagree": 0}}, "all methods": {"on_each_member's_sign": {"agree": 2, "disagree": 0}, "on_each_pair's_order": {"agree": 1, "disagree": 0}}, "HSE06-D3(BJ) against r²SCAN+rVV10": {"on_each_member's_sign": {"agree": 2, "disagree": 0}, "on_each_pair's_order": {"agree": 1, "disagree": 0}, "mean_difference": -0.02, "mean_absolute_difference_as_percent_of_the_mean_size": 0.8, "mean_absolute_difference_in_changes_between_members_as_percent_of_their_mean_size": 0.0}, "rev-vdW-DF2 against r²SCAN+rVV10": {"on_each_member's_sign": {"agree": 2, "disagree": 0}, "on_each_pair's_order": {"agree": 1, "disagree": 0}, "mean_difference": -0.28, "mean_absolute_difference_as_percent_of_the_mean_size": 11.4, "mean_absolute_difference_in_changes_between_members_as_percent_of_their_mean_size": 10.8}, "RPBE against r²SCAN+rVV10": {"on_each_member's_sign": {"agree": 2, "disagree": 0}, "on_each_pair's_order": {"agree": 1, "disagree": 0}, "mean_difference": -0.19, "mean_absolute_difference_as_percent_of_the_mean_size": 7.7, "mean_absolute_difference_in_changes_between_members_as_percent_of_their_mean_size": 5.4}, "ωB97M-V on a cluster against r²SCAN+rVV10": {"on_each_member's_sign": {"agree": 2, "disagree": 0}, "on_each_pair's_order": {"agree": 1, "disagree": 0}, "mean_difference": 0.36, "mean_absolute_difference_as_percent_of_the_mean_size": 14.6, "mean_absolute_difference_in_changes_between_members_as_percent_of_their_mean_size": 16.2}}}, {"quantity": "the largest rise on the whole way from the reactants to the products, any desorption included, in eV", "methods_and_checks": ["Plane-wave PAW DFT on slabs in the DFT code, with no zero-point terms. A learned potential proposed the structures, r²SCAN+rVV10 converged them, and any other method is a single point on those. This sort of step hasn't been checked against measurements. Where 17 of our saddles' energies from the gas were set against experiments, mostly for small molecules on silicon and metals, r²SCAN+rVV10 was off by 0.38 eV on average (70% of their mean size), and too low in 16. On the same structures the error was 0.30 eV (55%) in rev-vdW-DF2, 0.28 eV (51%) in RPBE. RPBE has no dispersion term, so can put a state that dispersion binds, as it does a large adsorbed molecule, far too high. The methods' agreement is therefore also counted without it. A value “on a cluster” is a hybrid's on the slab, corrected to the named method on a cluster that is cut from it, and so isn't independent of that hybrid's."], "members": [{"member": "at two bonded surface atoms (Ge–SiH₃ and Ge–H)", "note": "Its own record lists a doubt.", "r²SCAN+rVV10": 2.28, "CCSD(T) on a cluster": 2.58, "HSE06-D3(BJ)": 2.26, "rev-vdW-DF2": 1.98, "RPBE": 2.08, "ωB97M-V on a cluster": 2.61}, {"member": "at two bonded surface atoms (Si–SiH₃ and Si–H)", "note": "Its own record lists a doubt.", "r²SCAN+rVV10": 2.65, "HSE06-D3(BJ)": 2.63, "rev-vdW-DF2": 2.39, "RPBE": 2.47, "ωB97M-V on a cluster": 3.04}], "agreement": {"margin": 0.03, "all methods but CCSD(T) on a cluster and RPBE and ωB97M-V on a cluster": {"on_each_member's_sign": {"agree": 2, "disagree": 0}, "on_each_pair's_order": {"agree": 1, "disagree": 0}}, "all methods": {"on_each_member's_sign": {"agree": 2, "disagree": 0}, "on_each_pair's_order": {"agree": 1, "disagree": 0}}, "HSE06-D3(BJ) against r²SCAN+rVV10": {"on_each_member's_sign": {"agree": 2, "disagree": 0}, "on_each_pair's_order": {"agree": 1, "disagree": 0}, "mean_difference": -0.02, "mean_absolute_difference_as_percent_of_the_mean_size": 0.8, "mean_absolute_difference_in_changes_between_members_as_percent_of_their_mean_size": 0.0}, "rev-vdW-DF2 against r²SCAN+rVV10": {"on_each_member's_sign": {"agree": 2, "disagree": 0}, "on_each_pair's_order": {"agree": 1, "disagree": 0}, "mean_difference": -0.28, "mean_absolute_difference_as_percent_of_the_mean_size": 11.4, "mean_absolute_difference_in_changes_between_members_as_percent_of_their_mean_size": 10.8}, "RPBE against r²SCAN+rVV10": {"on_each_member's_sign": {"agree": 2, "disagree": 0}, "on_each_pair's_order": {"agree": 1, "disagree": 0}, "mean_difference": -0.19, "mean_absolute_difference_as_percent_of_the_mean_size": 7.7, "mean_absolute_difference_in_changes_between_members_as_percent_of_their_mean_size": 5.4}, "ωB97M-V on a cluster against r²SCAN+rVV10": {"on_each_member's_sign": {"agree": 2, "disagree": 0}, "on_each_pair's_order": {"agree": 1, "disagree": 0}, "mean_difference": 0.36, "mean_absolute_difference_as_percent_of_the_mean_size": 14.6, "mean_absolute_difference_in_changes_between_members_as_percent_of_their_mean_size": 16.2}}}, {"quantity": "the reaction energy, in eV", "methods_and_checks": ["Plane-wave PAW DFT on slabs in the DFT code, with no zero-point terms. A learned potential proposed the structures, r²SCAN+rVV10 converged them, and any other method is a single point on those. This sort of step hasn't been checked against measurements. Where 17 of our saddles' energies from the gas were set against experiments, mostly for small molecules on silicon and metals, r²SCAN+rVV10 was off by 0.38 eV on average (70% of their mean size), and too low in 16. On the same structures the error was 0.30 eV (55%) in rev-vdW-DF2, 0.28 eV (51%) in RPBE. RPBE has no dispersion term, so can put a state that dispersion binds, as it does a large adsorbed molecule, far too high. The methods' agreement is therefore also counted without it. A value “on a cluster” is a hybrid's on the slab, corrected to the named method on a cluster that is cut from it, and so isn't independent of that hybrid's."], "members": [{"member": "at two bonded surface atoms (Ge–SiH₃ and Ge–H)", "note": "Its own record lists a doubt.", "r²SCAN+rVV10": 1.53, "HSE06-D3(BJ)": 1.62, "rev-vdW-DF2": 1.44, "RPBE": 1.3}, {"member": "at two bonded surface atoms (Si–SiH₃ and Si–H)", "note": "Its own record lists a doubt.", "r²SCAN+rVV10": 1.62, "HSE06-D3(BJ)": 1.71, "rev-vdW-DF2": 1.56, "RPBE": 1.38}], "agreement": {"margin": 0.03, "all methods but RPBE": {"on_each_member's_sign": {"agree": 2, "disagree": 0}, "on_each_pair's_order": {"agree": 1, "disagree": 0}}, "all methods": {"on_each_member's_sign": {"agree": 2, "disagree": 0}, "on_each_pair's_order": {"agree": 1, "disagree": 0}}, "HSE06-D3(BJ) against r²SCAN+rVV10": {"on_each_member's_sign": {"agree": 2, "disagree": 0}, "on_each_pair's_order": {"agree": 1, "disagree": 0}, "mean_difference": 0.09, "mean_absolute_difference_as_percent_of_the_mean_size": 5.7, "mean_absolute_difference_in_changes_between_members_as_percent_of_their_mean_size": 0.0}, "rev-vdW-DF2 against r²SCAN+rVV10": {"on_each_member's_sign": {"agree": 2, "disagree": 0}, "on_each_pair's_order": {"agree": 1, "disagree": 0}, "mean_difference": -0.075, "mean_absolute_difference_as_percent_of_the_mean_size": 4.8, "mean_absolute_difference_in_changes_between_members_as_percent_of_their_mean_size": 33.3}, "RPBE against r²SCAN+rVV10": {"on_each_member's_sign": {"agree": 2, "disagree": 0}, "on_each_pair's_order": {"agree": 1, "disagree": 0}, "mean_difference": -0.235, "mean_absolute_difference_as_percent_of_the_mean_size": 14.9, "mean_absolute_difference_in_changes_between_members_as_percent_of_their_mean_size": 11.1}}}]}